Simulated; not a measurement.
{"formula": "Sr(N3)2", "space_group": "Fddd", "property": "the electronic and static permittivities, Born charges and optical vibrations at Γ", "method": {"name": "the dielectric response, starting from the crystal as relaxed in HSE06+D3", "program": "our DFT code", "run_in": "HSE06+D3", "as_run": ["Our DFT code calculated the response to a field and the vibrations at Γ by perturbation theory in HSE06+D3, for the relaxed crystal. The force constants come from a coarser k-mesh than usual, and are corrected by the change that r²SCAN shows between the two."], "by_quantity": ["birefringence: HSE06+D3, of the electrons alone, at long wavelengths; in size", "refractive index: HSE06+D3, of the electrons alone, at long wavelengths"], "in_general": "Perturbation theory gives the electronic permittivity and, except in most magnets, the Born charges. Where it can't take the ground state's functional, another stands in. Harmonic vibrations give the ions' part. Against measurements, r²SCAN's electronic permittivity was typically 5% off (HSE06's 2%), at worst 31% high or 66% low, and the top frequency 3%. Across 120 crystals, r²SCAN's static permittivity was typically 4% off below 20, and 21% above. Our DFT code gives the electrons' response and force constants. A repeat uses VASP. Our own scripts take slopes where runs give only forces or Berry phases, impose symmetry and sum rules, find the modes, and apply Gonze and Lee's formulas."}, "notes": ["Our DFT code calculated the response to a field and the vibrations at Γ by perturbation theory in HSE06+D3, for the relaxed crystal. The force constants come from a coarser k-mesh than usual, and are corrected by the change that r²SCAN shows between the two."], "structure": {"origin_choice": 2, "cell": {"a": 6.093, "b": 11.513, "c": 11.712}, "sites": [["Sr", "8a", 0.125, 0.125, 0.125], ["N", "16g", 0.125, 0.125, 0.4991], ["N", "32h", 0.0208, 0.3098, 0.9997]], "relaxed_in": "HSE06+D3", "starting_structure": "a measured one from the Crystallography Open Database"}, "values": {"electronic_permittivity": 2.81, "static_permittivity": 6.3, "refractive_index": 1.678, "birefringence": 0.366, "lowest_optical_vibration_at_Γ_in_cm⁻¹": 60, "highest_vibration_at_Γ_without_the_longitudinal_shift_in_cm⁻¹": 2235, "highest_vibration_at_Γ_with_the_longitudinal_shift_in_cm⁻¹": 2314}, "notes_on_the_results": {"notes": ["Electronic permittivity ε∞, with the ions held: 3.38 along a, 2.90 along b and 2.17 along c, with a mean of 2.81. Well below the gap and above the vibrations, the mean gives a refractive index of 1.678, and the birefringence is 0.366.", "Born charges in e, as means over directions: Sr +2.78 (principal values +2.26, +2.81 and +3.26), N1 +1.38 (principal values +0.01, +0.06 and +4.07), N2 −1.38 (principal values −2.94, −0.77 and −0.44).", "Static permittivity, with the ions free and the cell held: 8.13 along a, 6.20 along b and 4.59 along c, with a mean of 6.31. Of the 3.49 that the ions add to the mean, 1.45 comes from the vibration at 178 cm⁻¹ (kinetic energy 52% N and 48% Sr), 0.79 from that at 157 cm⁻¹ (67% N and 33% Sr) and 0.70 from that at 143 cm⁻¹ (56% N and 44% Sr). The polar vibrations' mean frequency, weighted by what each adds and taken over inverse squares, is 171 cm⁻¹. That leaves out those under 143 cm⁻¹, which together add only 0.03.", "Optical vibrations at Γ, without the longitudinal shift, run from 60 to 2235 cm⁻¹, and number 39. The lowest one's kinetic energy is 99% N, and the highest one's 100% N. With the field that a long polar wave brings, the highest frequency in any direction is 2314 cm⁻¹."]}, "run_times": {"this_calculation": ["Our DFT code, HSE06+D3 DFPT Γ-point phonons with their ground state (14 atoms, 3×3×3 k-mesh): 75 s on 16 vCPUs (AMD EPYC).", "Our DFT code, r²SCAN DFPT Γ-point phonons with their ground state, 2 runs (14 atoms): 9 s (3×3×3 k-mesh) and 10 s (45 k-points) on 16 vCPUs (AMD EPYC).", "Our DFT code, HSE06 single point (14 atoms, 3×3×3 k-mesh): 8 s on 16 vCPUs (AMD EPYC).", "Our DFT code, HSE06 DFPT permittivity and Born charges with their ground state (14 atoms, 3×3×3 k-mesh, 4×4×4 k-mesh for the field's response in a reduced basis, 2×2×2 k-mesh for the exact exchange in that response): 19 min on 16 vCPUs (Intel Xeon).", "Together these used 5.6 vCPU-hours."]}}